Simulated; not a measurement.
{"formula": "TiCoRhIr", "space_group": "Pmmm", "property": "magnetocrystalline anisotropy and orbital moments", "method": {"name": "r²SCAN with spin–orbit coupling, in the projected form, by second variation, summed by tetrahedra", "program": "dft", "known_error": "On 20 ferromagnetic metals in our tests, given their measured structures and orders, it had the measured easy direction for 16 and the anisotropy constant within a factor of two for 10, but another order can reverse its sign. r²SCAN has no unique form for spins that can tilt. On 60 random magnets with small cells, in the DFT code but with smearing, older PAW data and coarser k-meshes, the spin–orbit part in its multicollinear form, which we trust less, differed from the projected form's by a median of 21%, and had the other sign for 6. In the projected form, second variation came within 10% of self-consistent runs for 56 of the 58 of those that had both."}, "notes": ["With so heavy an element, second variation can be a third off a self-consistent result.", "The anisotropy is for 0 K, and includes the dipolar energy. We haven't tested the orbital moments against measurements.", "The remaining notes are on the crystal's structure and ground state.", "r²SCAN puts the magnetic metals Cr, Fe and Co too low in energy beside many of their compounds, so one that has been made can seem unstable, most of all where that element is among its competing phases.", "r²SCAN can give a metal moments that are too large, or that the real one lacks, and can choose the wrong order."], "caution": "The crystal's structure or ground state is in some doubt; see the notes after the results.", "structure": {"cell": {"a": 3.597, "b": 3.808, "c": 3.927}, "sites": [["Ti", "1a", 0, 0, 0], ["Co", "1g", 0, 0.5, 0.5], ["Rh", "1f", 0.5, 0.5, 0], ["Ir", "1d", 0.5, 0, 0.5]], "relaxed_in": "r²SCAN", "starting_structure": "a calculated one from the Alexandria database"}, "values": {"anisotropy_constant_MJ_per_m3": 5.73, "anisotropy_energy_meV_per_magnetic_atom": 1.9, "easy_axis": "a", "hard_axis": "c", "direction_is_clear_of_the_k_point_error": true, "orbital_moments_μB": {"spins along a": {"Co": 0.066, "Ir": 0.04}, "spins along b": {"Co": 0.059, "Ir": 0.033}}}, "ground_state": {"method": "r²SCAN", "program": "dft", "energy_above_hull_meV_per_atom": 48, "magnetic_order": "antiferromagnetic"}, "notes_on_the_results": {"notes": ["In the calculated order, spins are parallel out to 3.81 Å, and opposed in all of the Co–Co pairs at 3.93 Å and in none at 5.24 Å. The real crystal's pattern can be another.", "Spin–orbit coupling is added to the collinear state by second variation. In r²SCAN the spin moments within atomic spheres are Co ±1.65, Ir ±0.17 μB.", "The easiest direction is a. Spins along b cost 1.92 meV per magnetic atom more, and along c, the hardest, 2.21. The barrier between the first two is K = 5.73 MJ/m³, to within about 0.20 from the k-points and how they are summed.", "In meV per magnetic atom, the energy along b less that along a is made of +1.88 from spin–orbit coupling in second variation with smearing, +0.04 from removing the smearing and +0.00 from the dipolar fields between the atoms (without a sample's shape). Half the change in each element's spin–orbit energy is Ti −0.02, Co +0.04, Rh +0.30, Ir +1.45. That splits what two elements cause together equally between them, and would add up to the first part if second order were exact.", "Orbital moments are means over a site's atoms, projected on orthogonalised (Löwdin) atomic orbitals, in second variation, and positive where parallel to the atom's spin.", "The dipolar part is summed over the spin density of the run without spin–orbit coupling. It leaves out each atom's field on itself, taking an atom to be all the points that lie nearest to it.", "In its projected form, r²SCAN sees the spin density only along the direction that is being tested, so a tilt of the spins away from that direction has no exchange field.", "The finest k-mesh has 3,920 points. The directions' energies are summed on it by tetrahedra, which have no smearing but converge more slowly with the k-mesh. The density, the spin and orbital moments and the elements' shares have a Gaussian smearing of 0.1 eV. The PAW data and the cutoff, of 627 eV, are the defaults of the DFT code.", "The remaining notes are on the crystal's structure and ground state.", "Against the structure on which the magnetic orders were first compared, the lowest one's relaxation strains the crystal by up to 2.9%."]}, "run_times": {"this_property": ["r²SCAN single point (8 atoms, 490 k-points, spin-polarised): 62 s on 4 vCPUs (Intel Xeon).", "NumPy and SciPy, dipolar sum over the spin density: 6 s on 4 vCPUs (Intel Xeon).", "r²SCAN single point with force-theorem magnetic anisotropy, continued from the converged state (8 atoms, 490 k-points, 3,920-point k-mesh for the non-self-consistent bands, spin-polarised): 8.4 min on 4 vCPUs (Intel Xeon).", "Together these used 38 vCPU-minutes."]}}